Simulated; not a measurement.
{"formula": "Be2SiO4", "space_group": "R-3", "property": "the electronic and static permittivities, Born charges and optical vibrations at Γ", "method": {"name": "the dielectric response, starting from the crystal as relaxed in BLYP", "program": "our DFT code", "run_in": "BLYP", "as_run": ["Our DFT code calculated the response to a field and the vibrations at Γ by perturbation theory in BLYP, for the relaxed crystal."], "by_quantity": ["birefringence: BLYP, of the electrons alone, at long wavelengths; in size", "refractive index: BLYP, of the electrons alone, at long wavelengths"], "in_general": "Perturbation theory gives the electronic permittivity and, except in most magnets, the Born charges. Where it can't take the ground state's functional, another stands in. Harmonic vibrations give the ions' part. Against measurements, r²SCAN's electronic permittivity was typically 5% off (HSE06's 2%), at worst 31% high or 66% low, and the top frequency 3%. Across 120 crystals, r²SCAN's static permittivity was typically 4% off below 20, and 21% above. Our DFT code gives the electrons' response and force constants. A repeat uses VASP. Our own scripts take slopes where runs give only forces or Berry phases, impose symmetry and sum rules, find the modes, and apply Gonze and Lee's formulas."}, "notes": ["Our DFT code calculated the response to a field and the vibrations at Γ by perturbation theory in BLYP, for the relaxed crystal."], "structure": {"cell": {"a": 12.632, "c": 8.363}, "sites": [["Be", "18f", 0.0147, 0.2093, 0.4156], ["Be", "18f", 0.0162, 0.2108, 0.0844], ["Si", "18f", 0.0149, 0.2106, 0.75], ["O", "18f", -0.0004, 0.6667, 0.5834], ["O", "18f", 0.0855, 0.2079, 0.5851], ["O", "18f", 0.0871, 0.2091, 0.2497], ["O", "18f", 0.0863, 0.2089, 0.915]], "relaxed_in": "BLYP", "starting_structure": "a measured one from the Crystallography Open Database"}, "values": {"electronic_permittivity": 2.82, "static_permittivity": 6.3, "refractive_index": 1.678, "birefringence": 0.016, "lowest_optical_vibration_at_Γ_in_cm⁻¹": 162, "highest_vibration_at_Γ_without_the_longitudinal_shift_in_cm⁻¹": 979, "highest_vibration_at_Γ_with_the_longitudinal_shift_in_cm⁻¹": 1064}, "notes_on_the_results": {"notes": ["Electronic permittivity ε∞, with the ions held: 2.80 in the plane of a and b and 2.85 along c, with a mean of 2.82. Well below the gap and above the vibrations, the mean gives a refractive index of 1.678, and the birefringence is 0.016, with the higher index for a field along c.", "Born charges in e, as means over directions, with their range over an element's sites: Be +1.94, Si +3.20, O −1.77 to −1.76.", "Static permittivity, with the ions free and the cell held: 6.26 in the plane of a and b and 6.38 along c, with a mean of 6.30. Of the 3.49 that the ions add to the mean, 0.78 comes from the vibration at 633 cm⁻¹ (kinetic energy 50% O and 47% Be), 0.55 from that at 669 cm⁻¹ (65% Be and 35% O) and 0.33 from that at 570 cm⁻¹ (61% O, 26% Be and 13% Si). The lowest vibration that adds 0.1 or more is at 348 cm⁻¹ (95% O), and adds 0.12. The polar vibrations' mean frequency, weighted by what each adds and taken over inverse squares, is 606 cm⁻¹.", "Optical vibrations at Γ, without the longitudinal shift, run from 162 to 979 cm⁻¹, and number 123. The lowest one's kinetic energy is 72% O and 19% Si, and the highest one's 58% O, 29% Si and 12% Be. With the field that a long polar wave brings, the highest frequency in any direction is 1064 cm⁻¹, and that vibration's kinetic energy is 51% O, 25% Si and 24% Be."]}, "run_times": {"this_calculation": ["Our DFT code, BLYP DFPT Γ-point phonons, permittivity and Born charges with their ground state (42 atoms, 3×3×3 k-mesh, further k-points of its own for the field's response): 29 s on 16 vCPUs (AMD EPYC)."]}}